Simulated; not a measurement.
{"formula": "Sr2CoWO6", "space_group": "C2/m", "property": "infrared spectrum", "method": {"name": "r²SCAN+U (U = 2.3 eV on Co and 3 eV on W), from the harmonic vibrations at Γ and the Born charges, with those charges from Berry phases, and with the electronic permittivity in HSE06", "program": "dft", "known_error": "In our tests of r²SCAN on 200 measured infrared and Raman lines of 41 crystals, half of the frequencies were within 1.6% and nine in ten within 7%, soft ones worst, but no intensity was compared with a measurement; none of those tests was on a magnet."}, "notes": ["In our tests HSE06's electronic permittivity was 5% below the measured one in MnO, and 7 to 25% below PBEsol+U's in four oxides.", "By symmetry, the optical modes are 7Ag + 5Bg, seen in Raman spectra alone; and 6Au + 9Bu, seen in infrared spectra alone.", "Only a few kinds of bond are examined in naming a mode's motion, so it may also stretch others.", "The lines are at their harmonic, transverse frequencies. Stability away from Γ wasn't calculated. Intensities are areas, averaged over directions and for a mole of the formula as it's written. A relative one has the largest as 100, and is null where symmetry forbids the line. Brackets give the direction of the field that is absorbed. Only the main shares of the kinetic energy are given.", "The values leave out spin–orbit coupling.", "The remaining notes are on the crystal's structure and ground state.", "A measured crystal that otherwise matches it is reported with a distortion to a lower symmetry, which the calculated one lacks.", "In our tests on oxides, the gap in r²SCAN with a U missed measured ones by 0.5 eV on average, and was about as often too wide as too narrow.", "r²SCAN+U can choose the wrong magnetic order, or give one to a crystal that really has none.", "With a U, an order of the d orbitals can distort a crystal far more than it really does."], "caution": "Some of these results are doubtful; see the notes after them.", "structure": {"cell": {"a": 9.717, "b": 5.596, "c": 5.647, "beta": 125.52}, "sites": [["Sr", "4i", 0.2512, 0, 0.7556], ["Co", "2a", 0, 0, 0], ["W", "2d", 0, 0.5, 0.5], ["O", "4i", 0.2608, 0, 0.3175], ["O", "8j", 0.03, 0.2595, 0.7683]], "relaxed_in": "r²SCAN+U (U = 2.3 eV on Co and 3 eV on W)", "starting_structure": "a calculated one from the Materials Project"}, "values": {"infrared_active_lines": 15, "strongest_line_cm-1": 316, "its_intensity_km_per_mol": 1446, "total_intensity_km_per_mol": 10246, "highest_polar_longitudinal_frequency_cm-1": 764, "lines": [{"frequency_cm-1": 46, "symmetry": "Bg", "relative_intensity": null, "raman_active": true, "kinetic_energy": "O 94%"}, {"frequency_cm-1": 63, "symmetry": "Bg", "relative_intensity": null, "raman_active": true, "kinetic_energy": "O 99%"}, {"frequency_cm-1": 123, "symmetry": "Au (∥ b)", "relative_intensity": 22, "raman_active": false, "kinetic_energy": "Sr 64%, O 17%, W 16%"}, {"frequency_cm-1": 131, "symmetry": "Bg", "relative_intensity": null, "raman_active": true, "kinetic_energy": "Sr 93%"}, {"frequency_cm-1": 134, "symmetry": "Bu (⊥ b)", "relative_intensity": 20, "raman_active": false, "kinetic_energy": "Sr 65%, W 17%"}, {"frequency_cm-1": 135, "symmetry": "Ag", "relative_intensity": null, "raman_active": true, "kinetic_energy": "Sr 100%"}, {"frequency_cm-1": 142, "symmetry": "Ag", "relative_intensity": null, "raman_active": true, "kinetic_energy": "Sr 84%, O 16%"}, {"frequency_cm-1": 154, "symmetry": "Bu (⊥ b)", "relative_intensity": 12, "raman_active": false, "kinetic_energy": "Sr 65%, W 20%"}, {"frequency_cm-1": 189, "symmetry": "Ag", "relative_intensity": null, "raman_active": true, "kinetic_energy": "O 84%, Sr 16%"}, {"frequency_cm-1": 219, "symmetry": "Bu (⊥ b)", "relative_intensity": 42, "raman_active": false, "kinetic_energy": "Co 76%, O 19%"}, {"frequency_cm-1": 233, "symmetry": "Au (∥ b)", "relative_intensity": 3, "raman_active": false, "kinetic_energy": "O 85%"}, {"frequency_cm-1": 240, "symmetry": "Bu (⊥ b)", "relative_intensity": 27, "raman_active": false, "kinetic_energy": "Co 79%"}, {"frequency_cm-1": 242, "symmetry": "Au (∥ b)", "relative_intensity": 25, "raman_active": false, "kinetic_energy": "Co 67%, O 28%"}, {"frequency_cm-1": 259, "symmetry": "Au (∥ b)", "relative_intensity": 0, "raman_active": false, "kinetic_energy": "O 96%"}, {"frequency_cm-1": 290, "symmetry": "Bu (⊥ b)", "relative_intensity": 16, "raman_active": false, "kinetic_energy": "O 82%"}, {"frequency_cm-1": 295, "symmetry": "Au (∥ b)", "relative_intensity": 84, "raman_active": false, "kinetic_energy": "O 58%, W 40%"}, {"frequency_cm-1": 311, "symmetry": "Bu (⊥ b)", "relative_intensity": 72, "raman_active": false, "kinetic_energy": "O 70%, W 27%"}, {"frequency_cm-1": 316, "symmetry": "Bu (⊥ b)", "relative_intensity": 100, "raman_active": false, "kinetic_energy": "O 65%, W 32%"}, {"frequency_cm-1": 427, "symmetry": "Bg", "relative_intensity": null, "raman_active": true, "kinetic_energy": "O 100%"}, {"frequency_cm-1": 442, "symmetry": "Ag", "relative_intensity": null, "raman_active": true, "kinetic_energy": "O 100%"}, {"frequency_cm-1": 452, "symmetry": "Ag", "relative_intensity": null, "raman_active": true, "kinetic_energy": "O 100%"}, {"frequency_cm-1": 589, "symmetry": "Bg", "relative_intensity": null, "raman_active": true, "kinetic_energy": "O 100%", "motion": "stretches W–O"}, {"frequency_cm-1": 592, "symmetry": "Ag", "relative_intensity": null, "raman_active": true, "kinetic_energy": "O 100%", "motion": "stretches W–O"}, {"frequency_cm-1": 606, "symmetry": "Au (∥ b)", "relative_intensity": 100, "raman_active": false, "kinetic_energy": "O 97%", "motion": "stretches W–O"}, {"frequency_cm-1": 607, "symmetry": "Bu (⊥ b)", "relative_intensity": 97, "raman_active": false, "kinetic_energy": "O 97%", "motion": "stretches W–O"}, {"frequency_cm-1": 623, "symmetry": "Bu (⊥ b)", "relative_intensity": 89, "raman_active": false, "kinetic_energy": "O 97%", "motion": "stretches W–O"}, {"frequency_cm-1": 843, "symmetry": "Ag", "relative_intensity": null, "raman_active": true, "kinetic_energy": "O 100%", "motion": "stretches W–O"}]}, "ground_state": {"method": "r²SCAN+U", "program": "dft", "energy_above_hull_meV_per_atom": 0, "magnetic_order": "antiferromagnetic"}, "notes_on_the_results": {"notes": ["The second strongest line, at 606 cm⁻¹, is 100% as strong as the strongest, so a small error could make them change places.", "The Born charges, as means over directions and each element's atoms, are 2.57 for Sr, 2.67 for Co, 7.46 for W and −2.54 for O. A line's dipole needn't follow from the mean Born charges, since their principal values run from −4.20 to −1.64 for O.", "The remaining notes are on the crystal's structure and ground state.", "The crystal's relaxation began in space group Fm-3m with 10 atoms in the primitive cell, and didn't keep that symmetry."]}, "run_times": {"this_property": ["r²SCAN+U finite-difference Γ-point phonons with their ground state (20 atoms, 64 k-points, spin-polarised): 5.0 min on 16 vCPUs (AMD EPYC).", "r²SCAN+U single point with Berry-phase polarisation, 19 runs (20 atoms, 108 k-points, spin-polarised): 14 to 56 s each on 16 vCPUs, summing to 10 min.", "HSE06 single point (20 atoms, 24 k-points, spin-polarised): 6.6 min on 16 vCPUs (Intel Xeon).", "HSE06 DFPT permittivity and Born charges with their ground state (20 atoms, 24 k-points, further k-points of its own for the field's response, spin-polarised): 10 min on 32 vCPUs (Intel Xeon).", "Together these used 11 vCPU-hours."]}}